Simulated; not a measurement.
{"formula": "YbAl2S4", "space_group": "Cccm", "property": "refractive index and optical absorption", "method": {"name": "r²SCAN by independent particles, moved to HSE06's gap, without excitons, local fields, phonons or spin–orbit coupling", "program": "dft", "known_error": "We have no test on compounds of ytterbium, and in our tests on 54 other crystals with direct gaps over 1.2 eV, it missed the refractive index measured below the gap by 3% on average."}, "notes": ["The onsets share the error of HSE06's gap. In our tests on two compounds of divalent ytterbium, HSE06's gap without spin–orbit coupling was 0.3 and 0.85 eV narrower than the measured one.", "HSE06 puts ytterbium's filled 4f levels too high, so a gap that starts from them is too narrow, and far too narrow with the coupling.", "The remaining notes are on the crystal's structure and ground state.", "r²SCAN binds trivalent Yb too weakly, by about 0.6 eV for each Yb atom beyond its usual error, and divalent YbCl₂ by 0.4, in our tests against measurement.", "r²SCAN puts ytterbium's filled 4f states too high, so the real gap may be much wider than r²SCAN's.", "With spin–orbit coupling a gap in r²SCAN is usually too narrow, so it needn't be nearer the real one than the gap without."], "caution": "Some of these results are doubtful; see the notes after them.", "structure": {"cell": {"a": 5.947, "b": 10.077, "c": 10.096}, "sites": [["Yb", "4a", 0, 0, 0.25], ["Al", "8l", 0.0013, 0.2633, 0], ["S", "8k", 0.25, 0.25, 0.1689], ["S", "8l", 0.2298, 0.918, 0]], "relaxed_in": "r²SCAN", "starting_structure": "a guess, made by putting other elements into another crystal's structure, and relaxing or resizing it with learned potentials"}, "values": {"refractive_index_at_long_wavelengths": 2.11, "electronic_permittivity": 4.47, "refractive_index_at_589_nm": 2.18, "refractive_index_at_589_nm_by_polarisation": {"along a": 2.2, "along b": 2.17, "along c": 2.16}, "birefringence_at_long_wavelengths": 0.036, "birefringence_at_589_nm": 0.035, "abbe_number": 23, "onset_of_direct_absorption_at_1_per_μm_eV": 3.32, "onset_above_band_gap_eV": 0.07, "onset_of_direct_absorption_at_10_per_μm_eV": 3.68, "direct_absorption_at_589_nm_per_μm": 0, "efficiency_of_an_ideal_solar_cell_0.5_μm_thick_by_direct_absorption_percent": 2.0}, "ground_state": {"method": "r²SCAN", "program": "dft", "energy_above_hull_meV_per_atom": 1, "magnetic_order": "none"}, "notes_on_the_results": {"notes": ["The shift to HSE06's gap, of 2.20 eV, is probably set by d or f levels. It would then be false for the other transitions, and this spectrum far from the real one.", "Every transition is moved up by 2.20 eV, which makes the least direct gap 3.27 eV, as in HSE06. That is also its band gap, to within 0.02 eV.", "The transition across r²SCAN's least direct gap, at Γ, is weak: its Kane energy 2|p|²/m is 0.11 eV, as a mean over polarisations (0.12 along a, 0.13 along b and 0.09 along c). That is summed over the 14 transitions within about 0.03 eV of the lowest. No transition at that point up to 3.0 eV higher has a mean Kane energy of 1 eV.", "The polarisations' onsets lie close together: their spread, from where one reaches 1 per μm to where all do, is 0.04 eV.", "Up to 10 eV, the mean ε₂, smoothed by 0.1 eV, has peaks of 1.5 at 3.8 eV and 13 at 8.4 eV.", "The shift exceeds the gap that it corrects, so the strength of the absorption near the edge is uncertain. r²SCAN misplaces the f levels of Yb, so the transitions from or to them are unreliable.", "Spin–orbit coupling, which is left out, narrows the least direct gap by 0.60 eV, and may move the onsets by as much. The Abbe number would be lower, with the edge so near to blue light. A solar cell's efficiency could be far from this one."]}, "run_times": {"this_property": ["HSE06 single point with band energies (14 atoms, 75 k-points, bands at 8 k-points): 4.0 min on 16 vCPUs (Intel Xeon).", "r²SCAN single point with independent-particle optics (14 atoms, 75 k-points, 122 bands, k·p interpolation between the k-points): 71 s on 4 vCPUs (Intel Xeon).", "r²SCAN single point with independent-particle optics (14 atoms, 75 k-points, 1 k-point for the optics, 31 empty bands): 23 s on 4 vCPUs (Intel Xeon).", "Together these used 70 vCPU-minutes."]}}